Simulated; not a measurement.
{"formula": "SrBe3O4", "space_group": "P-62c", "property": "effective masses", "method": {"name": "r²SCAN without spin–orbit coupling or phonons, as the bare bands' conductivity masses, averaged over each edge's carriers at 300 K", "program": "The DFT code and BoltzTraP2 26.3.1", "known_error": "In our tests against HSE06 with spin–orbit coupling, r²SCAN's mean masses were 8% off for the electrons of 12 semiconductors and 13% off for the holes of nine, which were mostly too light."}, "notes": ["A carrier's mass is the harmonic mean over directions.", "The distance to the next band is the least at one k-point, among the states within 0.1 eV of the edge.", "The remaining notes are on the crystal's structure and ground state.", "The gap in r²SCAN is typically 20 to 30% too narrow, by our tests."], "values": {"electron_mass_mₑ": 0.52, "electron_masses_by_direction_mₑ": {"in the ab plane": 0.48, "along c": 0.61}, "electron_density_of_states_mass_mₑ": 0.51, "effective_density_of_conduction_states_at_300_K_per_cm3": 9.1e+18, "conduction_bottom_at": "Γ", "distance_to_the_next_conduction_band_eV": 0.57, "hole_mass_mₑ": 2.0, "hole_masses_by_direction_mₑ": {"in the ab plane": 3.2, "along c": 1.1}, "hole_density_of_states_mass_mₑ": 3.3, "effective_density_of_valence_states_at_300_K_per_cm3": 1.5e+20, "valence_top_at": "Γ", "distance_to_the_next_valence_band_eV": 0.0}, "structure": {"cell": {"a": 4.587, "c": 8.917}, "sites": [["Sr", "2c", "1/3", "2/3", 0.25], ["Be", "2a", 0, 0, 0], ["Be", "4f", "1/3", "2/3", 0.5711], ["O", "2d", "2/3", "1/3", 0.25], ["O", "6g", 0.3344, 0, 0]], "relaxed_in": "r²SCAN", "starting_structure": "a measured one from the Crystallography Open Database"}, "ground_state": {"method": "r²SCAN", "program": "dft", "energy_above_hull_meV_per_atom": 0, "magnetic_order": "none"}, "notes_on_the_results": {"notes": ["Two bands meet at the valence top."]}, "run_times": {"this_property": ["r²SCAN single point with band energies, 2 runs (16 atoms, 75 k-points): 8 s (bands at 26 k-points) and 9 s (bands at 36 k-points) on 4 vCPUs (AMD EPYC).", "r²SCAN single point with band energies, 3 runs (16 atoms, 75 k-points): from 8 s (bands at 138 k-points) to 17 s (bands at 320 k-points) on 16 vCPUs, summing to 35 s.", "BoltzTraP2, band interpolation and Boltzmann transport (16 atoms, 7 bands, 176 irreducible k-points): 6 s on 4 vCPUs (Intel Xeon).", "Together these used 11 vCPU-minutes."]}}